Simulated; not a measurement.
{"formula": "Bi12SiO20", "space_group": "I23", "property": "the elastic constants, and the bulk, shear and Young's moduli", "method": {"name": "small strains, starting from the crystal as relaxed in AM05", "program": "VASP 6.6.1", "run_in": "AM05", "as_run": ["VASP strained the relaxed crystal, in AM05."], "in_general": "The cell is strained slightly along each independent direction, its atoms are relaxed, and the elastic constants are read from the stresses, in the ground state's own method and magnetic order. The moduli are Hill's means for a dense polycrystal at 0 K. They say how a perfect crystal gives at first, and nothing of when it yields or breaks. Our DFT code, VASP or ABINIT gives the forces and stresses, and our own scripts fit the constants to them. Outside our DFT code they also relax the atoms, and they correct VASP's stress for its cutoff."}, "notes": ["VASP strained the relaxed crystal, in AM05."], "values": {"bulk_modulus_in_GPa": 55, "shear_modulus_in_GPa": 30, "Young's_modulus_in_GPa": 76}, "structure": {"cell": {"a": 10.132}, "sites": [["Bi", "24f", 0.0159, 0.176, 0.3179], ["Si", "2a", 0, 0, 0], ["O", "8c", 0.1984, 0.1984, 0.1984], ["O", "8c", 0.4054, 0.4054, 0.4054], ["O", "24f", 0.0117, 0.368, 0.7518]], "relaxed_in": "AM05", "starting_structure": "a measured one from the Crystallography Open Database"}, "notes_on_the_results": {"notes": ["Elastic constants in GPa (atoms relaxed under strains of about 1%): C₁₁ = 114, C₁₂ = 25.7, C₄₄ = 22.7.", "A polycrystal, by Hill's mean: bulk modulus 55.3 GPa, shear modulus 29.8 GPa, Young's modulus 75.7 GPa, Poisson's ratio 0.27."]}, "run_times": {"this_calculation": ["The learned potential PET-OMat, finite-difference Hessian to precondition DFT's relaxation, 3 runs (33 atoms): 12 to 16 s each on 4 vCPUs (AMD EPYC), summing to 43 s.", "VASP, AM05 relaxation in a fixed cell for the elastic constants, 3 runs (33 atoms, 32 k-points): from 3.7 min (1 step) to 17 min (4 steps) on 32 vCPUs (AMD EPYC), summing to 33 min.", "Together these used 18 vCPU-hours."]}}